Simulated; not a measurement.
{"formula": "Na2LiPt2O6", "space_group": "C2/m", "property": "orbital make-up of the electronic states", "method": {"name": "r²SCAN, with Löwdin's projections of the states", "program": "our DFT code", "known_error": "In our tests on 61 crystals, our DFT code and VASP agreed within 0.05 eV on a centre and 1 point on a share nine times in ten, but another choice of orbitals often changes a share by 10 to 60% of itself, and typically moves a centre by 0.1 eV, or by 0.3 for an early metal's d and 0.7 for a metal's p."}, "notes": ["Our DFT code projects the states on free atoms' orbitals, made orthogonal by Löwdin's method, and our own script averages over energy, so counts and shares are approximate.", "A shell's centre is the mean energy of the middle 80% of its filled states, over all its element's atoms, and its marks are the means around their 10% and 90% points. Its count includes its share of the bonds, so a formally empty shell has one too.", "What a shell has below the lowest energy that is counted, as in the 2s bands of N, O and F, is left out, so its count can be short.", "Energies are from the Fermi level, and states are counted down to −12 eV. A shell may have gaps between its marks, so its centre is a mean and needn't be a level. Weight in a distant band can pull a mark far out, and the centre too.", "Densities of states are of both spins, and are converged to about 5%, except beside narrow peaks and in dips. Those at the Fermi level are averaged over about 0.1 eV, so beside a steep edge they take in its tail.", "The rest of the states lies in shells that aren't named, such as most elements' outer s, or in no orbital, as between the atoms. Most metals' empty p shells aren't projected on, so their neighbours' counts and shares take in part of that weight.", "These states are calculated without spin–orbit coupling, which would split Pt 5d.", "The remaining notes are on the crystal's structure and ground state.", "Without a U, r²SCAN can turn an insulating oxide or halide with moments into a metal.", "r²SCAN can give a metal moments that are too large, or that the real one lacks, and can choose the wrong order."], "caution": "The crystal's structure or ground state is in some doubt; see the notes after the results.", "structure": {"cell": {"a": 5.19, "b": 9.286, "c": 5.573, "beta": 106.67}, "sites": [["Na", "4g", 0, 0.1578, 0], ["Li", "2c", 0, 0, 0.5], ["Pt", "4h", 0, 0.3365, 0.5], ["O", "4i", 0.2862, 0, 0.3037], ["O", "8j", 0.2332, 0.1794, 0.697]], "relaxed_in": "r²SCAN", "starting_structure": "a calculated one from the Alexandria database"}, "values": {"filled_shells": {"Pt 5d": {"electrons_per_atom": 7.5, "centre_eV": -3.93, "lower_mark_eV": -6.7, "upper_mark_eV": -0.4}, "O 2p": {"electrons_per_atom": 4.9, "centre_eV": -3.26, "lower_mark_eV": -6.4, "upper_mark_eV": -0.6}}, "states_at_the_fermi_level_per_eV_per_atom": 0.53, "mean_states_per_eV_per_atom_in_ranges_from_the_fermi_level": {"−1.5 to 0 eV": 0.61, "−0.3 to 0 eV": 0.92, "0 to 0.3 eV": 0.28, "0 to 1.5 eV": 0.062}, "shares_at_the_fermi_level_percent": {"O 2p": 55, "Pt 5d": 41, "the rest": 4}, "states_at_the_fermi_level_per_eV_per_atom_of_its_element": {"Pt 5d": 1.19, "O 2p": 0.54}}, "ground_state": {"method": "r²SCAN", "program": "our DFT code", "energy_above_hull_meV_per_atom": 26, "magnetic_order": "ferromagnetic", "kind_of_order_is_decided_in_this_method": false}, "notes_on_the_results": {"notes": ["Within 1.5 eV of the Fermi level the density of states, per eV and atom and averaged over about 0.1 eV, is highest (1.01) at −0.15 eV. It stays above half of that from −0.97 to +0.03 eV. Within 1.5 eV of the Fermi level it is lowest (0.000) at the upper end of that range.", "The remaining notes are on the crystal's structure and ground state.", "The magnetic order is undecided, since the lowest states are too close to rank with confidence.", "The ground state's Fermi level lies about 0.5 eV below a gap of about 2.0 eV, with 1 hole between them for every 11 atoms.", "The moments vanish in a run with spin–orbit coupling, so the magnetic order that is given may exist only without it."]}, "run_times": {"this_property": ["Our DFT code, r²SCAN single point with density of states (11 atoms, 448 k-points, 2,700-point k-mesh for the density of states, spin-polarised): 87 s on 16 vCPUs (Intel Xeon)."]}}